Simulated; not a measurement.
{"formula": "La6RhAu2C", "space_group": "P2_1/c", "property": "plasma frequency and Fermi velocity", "method": {"name": "r²SCAN", "program": "The DFT code and BoltzTraP2 26.3.1", "known_error": "In our tests on 28 metals, its plasma frequencies missed the measured ones by 13% in the median and were mostly too high, most of all in the magnets Fe and FeSn, at 1.7 and 2.6 times the measured."}, "notes": ["BoltzTraP2 interpolated the bands from 2006 irreducible k-points. The sums over the Fermi surface are at 300 K, without spin–orbit coupling. The plasma frequency is Drude's, unscreened. All electrons are taken to have one mean free path λ, which isn't calculated. Correlations that make electrons heavier are left out."], "values": {"plasma_frequency_eV": 1.82, "rms_fermi_velocity_1e5_m_per_s": 1.93, "resistivity_times_mean_free_path_1e-16_ohm_m2": 31.0, "lowest_plasma_frequency_eV": 1.72, "highest_plasma_frequency_eV": 1.93, "resistivity_times_mean_free_path_along_best_axis_1e-16_ohm_m2": 28.8, "resistivity_times_mean_free_path_along_worst_axis_1e-16_ohm_m2": 33.7}, "structure": {"cell": {"a": 7.081, "b": 7.677, "c": 12.7, "beta": 123.84}, "sites": [["La", "4e", 0.1363, 0.1817, 0.4368], ["La", "4e", 0.2718, 0.7018, 0.4439], ["La", "4e", 0.3793, 0.0314, 0.2615], ["Rh", "2a", 0, 0, 0], ["Au", "4e", 0.2146, 0.09, 0.7565], ["C", "2d", 0.5, 0, 0.5]], "relaxed_in": "r²SCAN", "starting_structure": "a calculated one from the Alexandria database"}, "ground_state": {"method": "r²SCAN", "program": "dft", "energy_above_hull_meV_per_atom": 45, "magnetic_order": "none"}, "notes_on_the_results": {"notes": ["The plasma frequency is 1.93 eV along b, 1.82 along c and 1.72 normal to the bc plane, with a root mean square of 1.82. On their own k-mesh, these sums have 0.98 states per eV and atom at the Fermi level.", "The resistivity times λ is 28.8 × 10⁻¹⁶ Ω m² along b, 30.9 at 13° from c and 33.7 at 13° from the normal to the bc plane, with a harmonic mean of 31.0."]}, "run_times": {"this_property": ["r²SCAN single point with band energies, 10 runs (20 atoms, 90 k-points): from 42 s (bands at 45 k-points) to 4.3 min (bands at 767 k-points) on 16 vCPUs, summing to 22 min.", "BoltzTraP2, band interpolation and Boltzmann transport, 5 runs (20 atoms, 11 bands): from 3 s (45 irreducible k-points) to 23 s (2,006 irreducible k-points) on 4 vCPUs (AMD EPYC), summing to 37 s.", "Together these used 5.9 vCPU-hours."]}}